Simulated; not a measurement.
{"formula": "Y5Rh2Au", "space_group": "I4/mcm", "property": "relaxed structure and formation energy", "method": {"name": "r²SCAN", "program": "dft", "known_error": "On alloys and other crystals with few anions or none in our tests, it missed measured formation enthalpies by 0.05 eV per atom and volumes by 1.5% on average. Its competing phases and elements may have used any of our builds. Put on one zero, their energies agreed within 0.13 meV per atom in nine of ten, but about one magnetic run in fifty ended in another state."}, "notes": ["A learned potential took the relaxation's first steps, and DFT finished it. No distortion of lower symmetry was looked for, except any that an order of spins or orbitals brings, so the crystal may be unstable against one.", "The values with spin–orbit coupling rest on a further run, with no atom moved and the spins started along c. All the others leave it out.", "The hull is built from a list of measured and predicted phases of these elements, in the same method. Most of those were relaxed by a learned potential and then loosely by DFT, which in a few left the potential's cell as it was.", "In our tests the cohesive energies of 22 transition metals missed by 0.4 eV per atom on average, and a compound carries its elements' errors in proportion.", "The states at the Fermi level are averaged over about 0.1 eV.", "A label such as Y1 counts that element's sites, in the structure's order.", "The formation energy is relative to hcp Y (ferromagnetic in r²SCAN, unlike the real metal; the moments lower that metal by about 40 meV per Y atom), fcc Rh and fcc Au.", "Our list of phases has no other structure of this formula, so none was compared."], "caution": "Some of these results are doubtful; see the notes after them.", "structure": {"cell": {"a": 7.582, "c": 13.55}, "sites": [["Y", "4c", 0, 0, 0], ["Y", "16l", 0.1653, 0.6653, 0.1393], ["Rh", "8h", 0.3648, 0.8648, 0], ["Au", "4a", 0, 0, 0.25]], "relaxed_in": "r²SCAN", "before_relaxation": {"source": "a calculated one from the Alexandria database", "space_group": "I4/mcm", "cell": {"a": 7.637, "c": 13.535}, "sites": [["Y", "4c", 0, 0, 0], ["Y", "16l", 0.1636, 0.6636, 0.1394], ["Rh", "8h", 0.3635, 0.8635, 0], ["Au", "4a", 0, 0, 0.25]]}}, "values": {"formation_energy_eV_per_atom": -0.74, "energy_above_hull_meV_per_atom": 8, "cohesive_energy_eV_per_atom": 5.1, "band_gap_eV": 0.0, "states_at_fermi_level_per_eV_per_atom": 0.6, "unenhanced_sommerfeld_coefficient_mJ_per_K2_per_mol_of_atoms": 1.42, "density_g_per_cm3": 7.22, "volume_Å3_per_atom": 24.34, "magnetic_order": "ferromagnetic", "kind_of_order_is_decided_in_this_method": false, "net_moment_μB_per_formula_unit": 0.35, "formation_energy_with_spin_orbit_eV_per_atom": -0.75, "band_gap_with_spin_orbit_eV": 0.0, "states_at_fermi_level_with_spin_orbit_per_eV_per_atom": 0.61, "dimensions_of_bonding": 3, "is_polar": false, "nearest_neighbours_Å": {"Y–Rh": 2.85, "Y–Au": 3.2}, "neighbours": {"Y1": "4 Rh at 2.95 Å, 2 Au at 3.39 Å and 8 Y at 3.40 Å", "Y2": "3 Rh (1 at 2.85 and 2 at 2.97 Å), 2 Au at 3.20 Å and 4 Y (2 at 3.40, 1 at 3.51 and 1 at 3.54 Å)", "Rh": "8 Y (2 at 2.85, 2 at 2.95 and 4 at 2.97 Å) and 1 Rh at 2.90 Å", "Au": "10 Y (8 at 3.20 and 2 at 3.39 Å)"}, "lowest_mixture_of_other_formulas": [{"formula": "Y5Rh3", "space_group": "P4/ncc", "share_of_atoms": 0.667, "formation_energy_eV_per_atom": -0.737, "structure_is_by_analogy": true}, {"formula": "Y2Au", "space_group": "Pnma", "share_of_atoms": 0.25, "formation_energy_eV_per_atom": -0.709, "structure_is_from": "the Materials Project"}, {"formula": "YAu", "space_group": "Cmcm", "share_of_atoms": 0.083, "formation_energy_eV_per_atom": -0.957, "structure_is_from": "the Materials Project"}], "energy_above_that_mixture_meV_per_atom": 8}, "notes_on_the_results": {"notes": ["The relaxed crystal is itself among the listed phases, one from Alexandria.", "The magnetic order is undecided, since the lowest states are too close to rank with confidence. DFT often gives a metal weak moments that the real one lacks, so this one's may not be real."]}, "run_times": {"relaxation_and_ground_state": ["The learned potential PET-MAD, first guess at the structure, which DFT may not use (16 atoms): 12 s on 4 vCPUs (Intel Xeon).", "r²SCAN single point, 3 runs (16 atoms): from 15 s (5×5×5 k-mesh, light settings) to 32 s (245 k-points) on 4 vCPUs (AMD EPYC), summing to 70 s.", "r²SCAN single point, 8 runs (16 atoms, spin-polarised): from 10 s to 52 s (both of those: 5×5×5 k-mesh, light settings) on 16 vCPUs (AMD EPYC), summing to 4.2 min.", "r²SCAN relaxation, 2 runs (16 atoms, 5×5×5 k-mesh, spin-polarised): 25 s (2 steps) and 46 s (7 steps) on 16 vCPUs (AMD EPYC).", "r²SCAN single point with band energies (16 atoms, 245 k-points, bands at 70 k-points, spin-polarised): 74 s on 16 vCPUs (AMD EPYC).", "r²SCAN single point with density of states (16 atoms, 75 k-points, 600-point k-mesh for the density of states, spin-polarised): 29 s on 16 vCPUs (AMD EPYC).", "r²SCAN+SOC single point with density of states (16 atoms, 75 k-points, 600-point k-mesh for the density of states): 1.9 min on 16 vCPUs (AMD EPYC).", "Together these used 2.5 vCPU-hours."]}}